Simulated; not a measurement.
{"series": "A metal's adatom takes a ligand from the terrace and desorbs (the metal and its face: W on W(110); the atoms of that element that it already has: 3; its other ligands, which are O atoms: 1; the atoms of that element on the cell's terrace: 1)", "what_changes": "the element that it takes", "about": "These values are gathered from the members' own records, and the series may have further members that aren't given here. A pair of members is compared in the methods that have both. The methods disagree on it if two put it in opposite orders, each by more than any stated margin, and it's otherwise too close to tell if one is within that margin. Signs are counted likewise. A percentage is null where the mean size is within the margin. Agreement between methods doesn't show that they're right.", "quantities": [{"quantity": "the reaction energy of the ligand's uptake, to the lowest adsorbed product found, in eV", "methods_and_checks": ["Plane-wave PAW DFT on slabs in the DFT code, with no zero-point terms. A learned potential proposed the structures, r²SCAN+rVV10 converged them, and any other method is a single point on those. This sort of step hasn't been checked against measurements. In a related check of 14 measured bonds of H, O, Cl and I atoms to metals, r²SCAN+rVV10 overbound by a mean 12% (28% in the four with a halogen), where RPBE erred by 5%. RPBE has no dispersion term, so can put a state that dispersion binds, as it does a large adsorbed molecule, far too high. The methods' agreement is therefore also counted without it."], "members": [{"member": "F", "note": "It counts from a form of the surface 0.15 eV below the prepared one.", "r²SCAN+rVV10": 0.87, "rev-vdW-DF2": 0.8, "RPBE": 0.8}, {"member": "Cl", "note": "Its own record lists a doubt. It counts from a form of the surface 0.27 eV below the prepared one.", "r²SCAN+rVV10": 1.69, "rev-vdW-DF2": 1.66, "RPBE": 1.91}], "agreement": {"margin": 0.03, "all methods but RPBE": {"on_each_member's_sign": {"agree": 2, "disagree": 0}, "on_each_pair's_order": {"agree": 1, "disagree": 0}}, "all methods": {"on_each_member's_sign": {"agree": 2, "disagree": 0}, "on_each_pair's_order": {"agree": 1, "disagree": 0}}, "rev-vdW-DF2 against r²SCAN+rVV10": {"on_each_member's_sign": {"agree": 2, "disagree": 0}, "on_each_pair's_order": {"agree": 1, "disagree": 0}, "mean_difference": -0.05, "mean_absolute_difference_as_percent_of_the_mean_size": 3.9, "mean_absolute_difference_in_changes_between_members_as_percent_of_their_mean_size": 4.9}, "RPBE against r²SCAN+rVV10": {"on_each_member's_sign": {"agree": 2, "disagree": 0}, "on_each_pair's_order": {"agree": 1, "disagree": 0}, "mean_difference": 0.075, "mean_absolute_difference_as_percent_of_the_mean_size": 11.3, "mean_absolute_difference_in_changes_between_members_as_percent_of_their_mean_size": 35.4}}}, {"quantity": "the desorption energy of the lowest adsorbed product found, in eV", "methods_and_checks": ["Plane-wave PAW DFT on slabs in the DFT code, with no zero-point terms. A learned potential proposed the structures, r²SCAN+rVV10 converged them, and any other method is a single point on those. This sort of step hasn't been checked against measurements. In a related check of 14 measured bonds of H, O, Cl and I atoms to metals, r²SCAN+rVV10 overbound by a mean 12% (28% in the four with a halogen), where RPBE erred by 5%. RPBE has no dispersion term, so can put a state that dispersion binds, as it does a large adsorbed molecule, far too high. The methods' agreement is therefore also counted without it."], "members": [{"member": "F", "r²SCAN+rVV10": 3.34, "rev-vdW-DF2": 2.81, "RPBE": 1.35}, {"member": "Cl", "note": "Its own record lists a doubt.", "r²SCAN+rVV10": 4.91, "rev-vdW-DF2": 4.31, "RPBE": 2.12}], "agreement": {"margin": 0.03, "all methods but RPBE": {"on_each_member's_sign": {"agree": 2, "disagree": 0}, "on_each_pair's_order": {"agree": 1, "disagree": 0}}, "all methods": {"on_each_member's_sign": {"agree": 2, "disagree": 0}, "on_each_pair's_order": {"agree": 1, "disagree": 0}}, "rev-vdW-DF2 against r²SCAN+rVV10": {"on_each_member's_sign": {"agree": 2, "disagree": 0}, "on_each_pair's_order": {"agree": 1, "disagree": 0}, "mean_difference": -0.565, "mean_absolute_difference_as_percent_of_the_mean_size": 13.7, "mean_absolute_difference_in_changes_between_members_as_percent_of_their_mean_size": 4.5}, "RPBE against r²SCAN+rVV10": {"on_each_member's_sign": {"agree": 2, "disagree": 0}, "on_each_pair's_order": {"agree": 1, "disagree": 0}, "mean_difference": -2.39, "mean_absolute_difference_as_percent_of_the_mean_size": 57.9, "mean_absolute_difference_in_changes_between_members_as_percent_of_their_mean_size": 51.0}}}, {"quantity": "the reaction energy, to the product in the gas, in eV", "methods_and_checks": ["Plane-wave PAW DFT on slabs in the DFT code, with no zero-point terms. A learned potential proposed the structures, r²SCAN+rVV10 converged them, and any other method is a single point on those. This sort of step hasn't been checked against measurements. In a related check of 14 measured bonds of H, O, Cl and I atoms to metals, r²SCAN+rVV10 overbound by a mean 12% (28% in the four with a halogen), where RPBE erred by 5%. RPBE has no dispersion term, so can put a state that dispersion binds, as it does a large adsorbed molecule, far too high. The methods' agreement is therefore also counted without it."], "members": [{"member": "F", "note": "It counts from a form of the surface 0.15 eV below the prepared one.", "r²SCAN+rVV10": 4.22, "rev-vdW-DF2": 3.61, "RPBE": 2.15}, {"member": "Cl", "note": "Its own record lists a doubt. It counts from a form of the surface 0.27 eV below the prepared one.", "r²SCAN+rVV10": 6.6, "rev-vdW-DF2": 5.97, "RPBE": 4.03}], "agreement": {"margin": 0.03, "all methods but RPBE": {"on_each_member's_sign": {"agree": 2, "disagree": 0}, "on_each_pair's_order": {"agree": 1, "disagree": 0}}, "all methods": {"on_each_member's_sign": {"agree": 2, "disagree": 0}, "on_each_pair's_order": {"agree": 1, "disagree": 0}}, "rev-vdW-DF2 against r²SCAN+rVV10": {"on_each_member's_sign": {"agree": 2, "disagree": 0}, "on_each_pair's_order": {"agree": 1, "disagree": 0}, "mean_difference": -0.62, "mean_absolute_difference_as_percent_of_the_mean_size": 11.5, "mean_absolute_difference_in_changes_between_members_as_percent_of_their_mean_size": 0.8}, "RPBE against r²SCAN+rVV10": {"on_each_member's_sign": {"agree": 2, "disagree": 0}, "on_each_pair's_order": {"agree": 1, "disagree": 0}, "mean_difference": -2.32, "mean_absolute_difference_as_percent_of_the_mean_size": 42.9, "mean_absolute_difference_in_changes_between_members_as_percent_of_their_mean_size": 21.0}}}]}